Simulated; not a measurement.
{"formula": "K4ZnAs2", "space_group": "R-3m", "property": "point defect", "of": {"defect": "Al on Zn's site"}, "method": {"name": "HSE06 supercell at one k-point, with the atoms held where r²SCAN+rVV10 left them after a search in PBEsol, and corrected for its size", "program": "VASP 6.6.1, with our DFT code for the band gap and the permittivities, and pydefect 0.10.1 for the correction"}, "notes": ["Charges from +1 to −1 were calculated, in a supercell of 56 atoms whose images lie 11.4 Å apart. There, at one mean-value k-point, away from Γ, VASP relaxed eight defect structures with PBEsol, and then, with r²SCAN+rVV10, the best at each charge that the defect held. A relaxation stops, often at its first step in the second functional, once it is predicted to gain under 4 meV more in the first or 8 meV in the second, and that gain is counted. One that runs out of steps may have up to 50 meV left. The size correction (after Kumagai and Oba) uses a static permittivity of 6.4 to 10.3 by axis.", "Only the nearest neighbours are listed, so longer bonds may be left out.", "The remaining notes are on the crystal's structure and ground state.", "The gap in r²SCAN+rVV10 is typically 20 to 30% too narrow, by our tests."], "caution": "Some of these results are doubtful; see the notes after them.", "values": {"host_band_gap_eV": 1.43, "stable_charges": [1, 0], "transition_levels": [{"charges": "+1/0", "above_valence_band_eV": null, "below_conduction_band_eV": null}]}, "structure": {"cell": {"a": 5.69, "c": 26.706}, "sites": [["K", "6c", 0, 0, 0.2085], ["K", "6c", 0, 0, 0.3829], ["Zn", "3a", 0, 0, 0], ["As", "6c", 0, 0, 0.0854]], "relaxed_in": "r²SCAN+rVV10", "starting_structure": "a measured one from the Crystallography Open Database"}, "ground_state": {"method": "r²SCAN+rVV10", "program": "our DFT code", "energy_above_hull_meV_per_atom": 0, "magnetic_order": "none"}, "notes_on_the_results": {"notes": ["VASP then ran HSE06 on three of the defect's structures and on the perfect cell, with the atoms held. Those are the states that were stable in r²SCAN or might become so, and the hybrid hasn't tested any other charge. The valence-band top is the perfect cell's highest level, moved by r²SCAN's step from its k-point to the true top, and the gap of 1.4 eV is HSE06's by our DFT code.", "A carrier that is widely spread in r²SCAN isn't shown to be localised in the hybrid. In so small a cell its exchange with itself and the size correction then make its level too deep, so that isn't settled.", "As the Fermi level rises through the gap, the defect's charge goes from +1 to 0. (+1/0) isn't settled, and came out 1.16 eV above the valence-band top and 0.27 eV below the conduction-band bottom. No negative state was found to be stable in the gap (though the crossing (0/−1) lies only 0.46 eV inside the conduction band).", "Counting from the valence-band top, the study from r²SCAN+rVV10's energies, in the same gap, has (+1/0) not settled.", "At a charge of +1, it has 2 As at 2.26 Å, where Zn had 2 As at 2.28 Å. At a charge of 0, with one unpaired electron and 66% of the atoms' spin on two As, one Al and one K, it has 2 As at 2.34 Å, where Zn had 2 As at 2.28 Å, and lies 0.5 Å off the site.", "At a charge of 0 the structure wasn't relaxed in the hybrid, and may spread the electron too far in so polar a crystal, so its level may be deeper."], "on_the_method": {"known_error": "Twenty donors' levels were 0.13 eV from measured ones on average, but the eight deeper than 0.1 eV were 0.3 off and the worst 1.2."}}, "run_times": {"this_property": ["Our DFT code, r²SCAN single point, 2 runs (7 atoms): 5 s (32 k-points) and 8 s (196 k-points) on 4 vCPUs (AMD EPYC).", "Our DFT code, r²SCAN single point with band energies, 3 runs (7 atoms, 32 k-points): from 6 s (bands at 12 k-points) to 10 s (bands at 47 k-points) on 4 vCPUs (AMD EPYC), summing to 23 s.", "Our DFT code, HSE06 single point (7 atoms, 64 k-points): 46 s on 16 vCPUs (AMD EPYC).", "Our DFT code, r²SCAN single point with band energies (7 atoms, 108 k-points, bands at 4 k-points): 6 s on 4 vCPUs (AMD EPYC).", "Our DFT code, r²SCAN DFPT Γ-point phonons, permittivity and Born charges with their ground state (7 atoms, 108 k-points, further k-points of its own for the field's response): 30 s on 16 vCPUs (AMD EPYC).", "pydefect, finite-size charge corrections, 14 runs: 2 to 4 s each on 4 vCPUs (Intel Xeon), summing to 36 s.", "Its runs, timed or not, include those on the perfect crystal, and the semilocal search for the defect's structures."]}}